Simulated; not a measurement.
{"material": "amorphous SiO₂/largely crystalline HfO₂ with an oxide layer of 75% B and 25% P", "family": "dipole layers between amorphous silica and largely crystalline hafnia", "design": {"dopant": "P", "codopant": "B", "share": 75}, "added_cations_1e14_per_cm2": {"B": 5.44, "P": 1.81}, "method": "Learned potentials made this structure. NEP89 quenched the two films, and PET-MAD relaxed them, and then, with every mass set to 25 u, melted the middle of the stack at 5000 K, held it at 3200 K for 4.5 ps, cooled it to 1400 K in 9 ps and then to 100 K, and relaxed it. r²SCAN at 500 eV (PAW, Γ point, dipole correction) then relaxed it for up to 12 steps, towards 0.12 eV/Å. Atoms tagged 0 stayed where the potentials put them, and those tagged 2 moved as one body. The undoped stacks' and crystalline oxides' values were calculated beforehand in the DFT code, with the same PAW files. A threshold shift is the vacuum step of a blank, which is the same stack with a layer of HfO₂, less this stack's. In trials with P alone, no chain of bonds joined the silica to the hafnia in 3 of 16 cells. The shift of such a cell is that of two separate faces with the oxide between them, and not of a bonded gate stack.", "check_against_measurements": "This method missed its check: for six elements, differences between mean shifts were 0.32 V off, where 0.25 was allowed and predicting no change gives 0.44. That supports a large change's direction, and not its size. The other quantities are unchecked. No measured shift was compared for B. No measured shift was compared for P.", "limits": "There is no silicon channel, gate metal or fixed charge, and the layer was put at the interface by hand. The potentials have no explicit long-range electrostatics. PET-MAD's energies favour large dipoles more than r²SCAN's do, so it probably exaggerates differences between layers. The slab's free faces can set its gap. The melt's height is fixed by an assumed volume for each oxide, which the added thickness mostly repeats.", "note": "This is one small glass. Its step scatters from glass to glass by 0.6 to 1.2 V, depending on the layer, so only the mean of many is a prediction. A state's shares are as the DFT code divides it among the atoms, and another division would give other shares.", "zero_of_the_shifts": "The blank only adds HfO₂ to HfO₂, which should shift nothing, yet its vacuum step lies 0.26 ± 0.05 V from that of the stack with no layer, for an unknown cause. So the zero of these shifts is unsure by about that much, and those from the blank were mostly more negative than the measured ones.", "threshold_shift_of_all_cells_V": {"mean": -0.31, "standard_error": 0.099, "cells": 124, "mean_from_the_stack_with_no_layer": -0.061}, "r2SCAN": {"vacuum_step_hafnia_less_silica_eV": -1.406, "slab_gap_eV": 4.357, "highest_filled_state_shares": {"O": 0.94, "Si": 0.0, "Hf": 0.06, "B": 0.0, "P": 0.0}, "lowest_empty_state_shares": {"O": 0.38, "Si": 0.0, "Hf": 0.59, "B": 0.02, "P": 0.0}, "threshold_shift_V": -0.435, "largest_force_left_eV_per_angstrom": 0.488, "dopants": {"B": {"effective_coordination_number": 2.96, "oxygen_bond_angstrom": 1.371, "share_of_its_oxygens_on_Si": 0.29, "share_of_its_oxygens_on_Hf": 0.65}, "P": {"effective_coordination_number": 3.95, "oxygen_bond_angstrom": 1.523, "share_of_its_oxygens_on_Si": 0.38, "share_of_its_oxygens_on_Hf": 0.62}}, "Si_O_Si_bridges": 43, "oxygens_on_one_Si": 10, "O_O_bonds": 0}, "structure_from_the_learned_potentials": {"cell_angstrom": [10.5, 10.5, 29.0], "elements": "O Si O Si O O Si Si O Si O Si O O O O Si O O O O Si Si O O O Si O O O O O Si O O O O Si O O O O Si O O Si Si Si O O O Si O O Si O O O O O O Si Si O O O O O Si Si Si Si O Hf O O Hf O O O Hf Hf O O O Hf O Hf O Hf O O Hf O O O O Hf O O O O O Hf Hf O O Hf Hf O O Hf Hf O Hf O O Hf O O O O O O O O Hf O Hf O Hf O O O O O O Hf O O O Hf Hf Hf O O B B O P O P O O O O B B B O B O O O O O", "tags": "0011100001111100010101111001100101010111011010111111001101100000000000111122222221121211112122221211111121212222222221211112222111221212111121111111111111111111111111", "positions_angstrom": [[10.264, 2.8, 5.338], [2.263, 7.018, 6.883], [4.339, 5.422, 12.484], [7.423, 0.554, 12.068], [3.422, 7.91, 11.035], [3.798, 2.827, 8.128], [10.419, 5.594, 7.378], [8.931, 3.667, 5.847], [3.517, 6.931, 5.88], [5.565, 6.196, 13.21], [4.767, 1.208, 10.001], [3.722, 2.37, 9.674], [8.458, 4.283, 11.29], [5.497, 9.151, 10.578], [2.628, 7.058, 8.463], [5.298, 7.05, 7.704], [6.586, 6.3, 8.296], [8.15, 9.684, 12.49], [7.691, 7.498, 8.361], [8.83, 6.716, 10.568], [1.378, 5.684, 6.7], [0.137, 9.074, 15.311], [4.562, 8.713, 11.835], [8.845, 2.357, 9.616], [0.474, 0.112, 10.893], [4.754, 1.205, 6.186], [3.985, 2.627, 6.523], [7.171, 0.504, 10.462], [1.658, 8.593, 15.369], [5.816, 10.239, 8.157], [1.142, 0.468, 5.968], [5.252, 7.775, 12.962], [9.658, 3.0, 8.408], [4.068, 10.018, 12.652], [2.437, 2.69, 5.975], [2.25, 4.003, 12.748], [10.167, 6.987, 8.155], [7.676, 5.66, 11.014], [3.936, 3.629, 10.661], [6.095, 0.739, 12.967], [7.506, 3.908, 5.061], [1.042, 8.075, 10.293], [5.816, 0.007, 9.754], [3.308, 9.922, 7.278], [0.186, 2.794, 11.149], [5.055, 7.336, 6.116], [0.396, 9.466, 9.764], [9.045, 7.555, 9.201], [6.566, 5.653, 9.796], [8.405, 1.841, 12.242], [9.347, 9.099, 9.524], [3.217, 4.707, 11.622], [1.452, 8.335, 6.375], [1.031, 9.946, 8.375], [2.368, 7.173, 10.077], [2.282, 1.747, 10.026], [5.306, 8.948, 5.893], [2.286, 5.672, 10.706], [6.921, 5.915, 12.388], [5.923, 6.235, 5.251], [10.247, 4.506, 8.56], [1.723, 9.815, 6.953], [6.281, 4.722, 5.822], [6.855, 5.044, 7.311], [4.933, 3.802, 5.894], [8.547, 2.899, 7.23], [9.44, 5.187, 6.157], [0.447, 2.175, 7.823], [0.943, 2.064, 6.254], [4.836, 10.209, 6.851], [1.178, 1.525, 11.149], [9.063, 2.824, 11.149], [1.74, 1.575, 12.695], [2.847, 8.659, 16.92], [0.675, 6.457, 23.876], [0.67, 8.898, 23.937], [9.425, 2.511, 23.515], [2.421, 6.506, 21.917], [4.171, 6.456, 23.874], [2.422, 1.258, 21.933], [2.421, 7.752, 23.506], [5.928, 4.65, 16.44], [0.149, 10.333, 16.387], [9.422, 9.231, 22.124], [3.075, 8.402, 19.02], [5.924, 2.51, 23.515], [5.345, 8.535, 19.535], [6.194, 1.985, 19.892], [7.796, 0.109, 20.254], [0.837, 4.08, 18.299], [5.919, 6.51, 21.916], [4.362, 7.687, 16.281], [0.674, 5.093, 22.399], [2.422, 3.976, 22.118], [7.673, 8.899, 23.939], [0.673, 3.655, 23.934], [7.977, 2.702, 19.816], [9.422, 7.754, 23.508], [7.628, 3.874, 16.27], [2.206, 5.551, 18.212], [0.44, 7.698, 19.33], [5.708, 4.176, 18.858], [5.908, 0.744, 18.475], [9.405, 6.454, 19.694], [4.172, 10.345, 22.415], [0.736, 0.189, 20.216], [9.425, 6.506, 21.92], [3.451, 1.746, 16.18], [7.674, 10.346, 22.418], [5.924, 3.981, 22.12], [7.674, 1.213, 23.892], [2.423, 2.508, 23.515], [0.672, 10.345, 22.416], [9.426, 3.976, 22.116], [7.676, 5.093, 22.397], [0.676, 1.211, 23.892], [4.17, 8.897, 23.936], [9.516, 1.473, 19.887], [4.174, 1.211, 23.891], [3.327, 10.459, 17.128], [4.158, 2.856, 20.029], [7.756, 7.706, 19.3], [0.693, 2.734, 19.963], [5.924, 9.235, 22.128], [7.676, 3.656, 23.93], [5.923, 1.262, 21.933], [5.922, 7.753, 23.506], [2.211, 2.617, 14.858], [7.027, 9.573, 18.547], [9.711, 7.811, 15.74], [4.172, 5.092, 22.398], [2.421, 9.231, 22.124], [6.457, 8.635, 16.868], [9.423, 1.257, 21.934], [0.665, 5.315, 20.351], [7.671, 6.458, 23.87], [3.881, 10.36, 20.194], [2.27, 1.456, 19.766], [7.658, 5.377, 20.346], [9.111, 1.663, 15.568], [4.172, 3.654, 23.931], [9.394, 3.832, 15.338], [2.039, 6.695, 19.776], [6.171, 6.422, 19.671], [0.442, 3.924, 16.402], [9.628, 5.143, 18.317], [4.572, 4.105, 19.618], [4.119, 9.149, 19.593], [8.718, 7.711, 13.594], [1.532, 2.882, 13.545], [10.039, 1.728, 17.894], [9.499, 0.85, 16.762], [4.354, 0.848, 14.604], [5.863, 6.431, 17.584], [8.432, 10.463, 17.401], [0.083, 3.253, 13.714], [9.186, 7.03, 14.704], [4.832, 0.374, 13.449], [8.972, 9.024, 13.328], [4.186, 5.336, 20.201], [5.595, 7.628, 16.857], [9.158, 5.706, 14.75], [2.333, 2.331, 17.96], [4.703, 3.174, 16.41], [5.711, 5.681, 14.729], [10.057, 9.654, 13.91]]}, "structure_after_r2SCAN": {"cell_angstrom": [10.5, 10.5, 29.0], "elements": "O Si O Si O O Si Si O Si O Si O O O O Si O O O O Si Si O O O Si O O O O O Si O O O O Si O O O O Si O O Si Si Si O O O Si O O Si O O O O O O Si Si O O O O O Si Si Si Si O Hf O O Hf O O O Hf Hf O O O Hf O Hf O Hf O O Hf O O O O Hf O O O O O Hf Hf O O Hf Hf O O Hf Hf O Hf O O Hf O O O O O O O O Hf O Hf O Hf O O O O O O Hf O O O Hf Hf Hf O O B B O P O P O O O O B B B O B O O O O O", "tags": "0011100001111100010101111001100101010111011010111111001101100000000000111122222221121211112122221211111121212222222221211112222111221212111121111111111111111111111111", "positions_angstrom": [[10.264, 2.8, 5.338], [2.263, 7.018, 6.883], [4.467, 5.525, 12.455], [7.543, 0.604, 12.034], [3.437, 8.073, 10.979], [3.798, 2.827, 8.128], [10.419, 5.594, 7.378], [8.931, 3.667, 5.847], [3.517, 6.931, 5.88], [5.646, 6.361, 13.196], [4.848, 1.276, 10.009], [3.784, 2.42, 9.682], [8.502, 4.35, 11.297], [5.574, 9.222, 10.58], [2.628, 7.058, 8.463], [5.298, 7.05, 7.704], [6.586, 6.3, 8.296], [8.399, 9.804, 12.402], [7.691, 7.498, 8.361], [8.862, 6.77, 10.557], [1.378, 5.684, 6.7], [0.557, 9.19, 15.047], [4.588, 8.836, 11.802], [8.859, 2.396, 9.635], [0.508, 0.161, 10.869], [4.754, 1.205, 6.186], [3.985, 2.627, 6.523], [7.246, 0.557, 10.437], [2.094, 8.875, 15.352], [5.816, 10.239, 8.157], [1.142, 0.468, 5.968], [5.282, 7.916, 12.927], [9.658, 3.0, 8.408], [4.134, 10.159, 12.628], [2.437, 2.69, 5.975], [2.461, 4.007, 12.69], [10.167, 6.987, 8.155], [7.715, 5.722, 11.012], [4.05, 3.724, 10.595], [6.245, 0.704, 12.984], [7.506, 3.908, 5.061], [1.039, 8.098, 10.299], [5.88, 0.066, 9.742], [3.308, 9.922, 7.278], [0.233, 2.84, 11.138], [5.055, 7.336, 6.116], [0.399, 9.492, 9.766], [9.054, 7.588, 9.18], [6.588, 5.674, 9.808], [8.454, 1.934, 12.249], [9.353, 9.133, 9.502], [3.365, 4.794, 11.585], [1.452, 8.335, 6.375], [1.031, 9.946, 8.375], [2.399, 7.244, 10.074], [2.356, 1.796, 10.071], [5.306, 8.948, 5.893], [2.38, 5.762, 10.739], [7.009, 6.056, 12.397], [5.923, 6.235, 5.251], [10.247, 4.506, 8.56], [1.723, 9.815, 6.953], [6.281, 4.722, 5.822], [6.855, 5.044, 7.311], [4.933, 3.802, 5.894], [8.547, 2.899, 7.23], [9.44, 5.187, 6.157], [0.447, 2.175, 7.823], [0.943, 2.064, 6.254], [4.836, 10.209, 6.851], [1.217, 1.566, 11.155], [9.112, 2.897, 11.149], [1.794, 1.611, 12.697], [2.697, 9.109, 17.226], [1.318, 6.997, 23.667], [1.312, 9.438, 23.728], [10.067, 3.051, 23.305], [3.063, 7.046, 21.708], [4.813, 6.996, 23.665], [3.064, 1.798, 21.724], [3.063, 8.292, 23.297], [6.157, 4.935, 16.431], [0.497, 10.551, 16.022], [10.064, 9.771, 21.915], [3.691, 8.809, 19.25], [6.566, 3.05, 23.306], [6.002, 8.99, 19.512], [6.773, 2.448, 19.646], [8.323, 0.588, 19.984], [1.4, 4.458, 18.117], [6.561, 7.05, 21.707], [4.269, 8.066, 16.747], [1.316, 5.633, 22.19], [3.064, 4.516, 21.908], [8.315, 9.439, 23.73], [1.315, 4.195, 23.724], [8.554, 3.201, 19.637], [10.064, 8.294, 23.298], [7.88, 4.218, 16.226], [3.005, 5.632, 18.076], [1.406, 8.024, 18.52], [6.218, 4.445, 18.64], [6.474, 1.275, 18.165], [10.088, 7.013, 19.357], [4.814, 10.885, 22.206], [1.326, 0.614, 20.042], [10.067, 7.046, 21.711], [3.77, 1.969, 16.13], [8.316, 10.886, 22.208], [6.566, 4.521, 21.911], [8.316, 1.753, 23.683], [3.065, 3.048, 23.306], [1.314, 10.885, 22.207], [10.068, 4.516, 21.906], [8.318, 5.633, 22.187], [1.318, 1.751, 23.683], [4.812, 9.437, 23.726], [10.061, 1.941, 19.695], [4.816, 1.751, 23.682], [3.27, 10.973, 17.606], [4.646, 3.275, 19.872], [8.395, 8.21, 18.948], [1.213, 3.141, 19.677], [6.566, 9.775, 21.918], [8.318, 4.196, 23.721], [6.565, 1.802, 21.724], [6.564, 8.293, 23.297], [2.448, 2.683, 14.809], [7.453, 10.027, 18.254], [10.158, 7.936, 15.536], [4.814, 5.632, 22.189], [3.063, 9.771, 21.915], [6.434, 9.047, 16.863], [10.065, 1.797, 21.725], [1.273, 5.907, 20.105], [8.313, 6.998, 23.661], [4.605, 10.874, 20.037], [2.894, 1.746, 19.426], [8.364, 5.946, 20.104], [9.354, 1.886, 15.384], [4.814, 4.194, 23.722], [9.634, 4.017, 15.309], [2.897, 6.916, 19.514], [6.842, 6.984, 19.504], [0.662, 3.965, 16.4], [10.22, 5.707, 18.054], [5.108, 4.484, 19.437], [4.76, 9.579, 19.585], [8.906, 7.844, 13.527], [1.715, 2.945, 13.518], [10.242, 1.595, 17.731], [9.766, 0.932, 16.448], [4.558, 0.822, 14.678], [6.119, 6.808, 17.56], [8.701, 10.395, 16.76], [0.302, 3.42, 13.684], [9.506, 7.167, 14.565], [4.976, 0.392, 13.465], [9.248, 9.105, 13.175], [4.828, 5.768, 20.011], [5.609, 8.002, 16.978], [9.486, 5.846, 14.605], [2.8, 2.866, 17.767], [5.033, 3.393, 16.186], [5.801, 5.971, 14.742], [10.455, 9.634, 13.609]]}, "run_times": ["melt and quench of 2 cells with the learned potential PET-MAD, 64 runs (166 atoms): 1,981 to 5,864 s each on 4 vCPUs (AMD EPYC, Intel Xeon).", "r²SCAN relaxation, 127 runs (166 atoms): 99 to 917 s each on 16 vCPUs (AMD EPYC, Intel Xeon).", "HSE06 single point, 4 runs (166 atoms): 399 to 1,049 s each on 16 vCPUs (AMD EPYC, Intel Xeon)."]}